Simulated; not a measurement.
{"property": "capture of carriers at a defect's level", "host": "α-Al₂O₃", "formula": "Al2O3", "space_group": "R-3c", "defect": "Se on a site of O", "symbol": "Se_O", "level": "(+2/+1)", "series": ["Capture at the levels of Se_O in α-Al₂O₃", "Capture at the (+2/+1) level of Se_O in α-Al₂O₃, alone and with a neighbouring defect", "Capture at the (+2/+1) level of defects on a site of O in α-Al₂O₃", "Capture at the (+2/+1) level of Se on an anion's site, in several hosts"], "method": "Every value is calculated by DFT, and not measured, in our plane-wave PAW DFT code. Each is under its method's name: the screened hybrid HSE06; DD-r²SCAN, which is r²SCAN with a share of 1/ε∞ = 0.322 of unscreened exact exchange; the middle-range hybrid HISS; or plain r²SCAN, whose gap is too narrow. The cell has 190 sites, on r²SCAN's lattice, with one mean-value k-point and smooth cutoffs centred on 510 eV (HSE06 and HISS) and 540 eV (DD-r²SCAN and r²SCAN). Each charge's start came from a search of many sites, shapes and spins in r²SCAN and HSE06. HSE06 relaxed those starts. To find two states that a downhill path joins, one charge's structure is then given the other charge and relaxed. Each method relaxed both states at those spins, and followed each along the line through the minima, with closed shells kept unpolarised. Lower electronic states were searched for at both minima's structures, and not at the other points. The points take a looser SCF tolerance than the default, which moved a test's energy by under 0.2 meV. Where the carrier leaves its orbital on the defect, the difference of the two curves is extended as a straight line. Levels have Kumagai and Oba's correction (Phys. Rev. B 89, 195205), and count from that method's own band edges. The ions beyond the cell are added, as a second vibration that a point charge displaces, to the relaxation energies, Huang–Rhys factors, light, barriers and cross-sections. Cross-sections follow Alkauskas, Yan and Van de Walle (Phys. Rev. B 90, 075202), on each method's anharmonic curves. All take HSE06's electron–phonon coupling with the bands within 26 meV of the edge, uncorrected for the cell's charge, and a point charge's Sommerfeld factor at HSE06's harmonic mean mass. That analysis is by our own code. There is no spin–orbit coupling, dispersion term, vibrational entropy or narrowing of the gap by vibrations.", "lab_check": {"result": "This kind missed most of the marks that were set before it was compared with measurements. Only its levels passed. The figures are HSE06's, mostly for Si, Ge and GaN, and no gate oxide or silicon nitride was checked.", "levels": "Passed in HSE06 and DD-r²SCAN, and missed in the other two. 55 of 57 were found, and missed by 0.13 eV on average (10% of the gap), and by up to 0.67. DD-r²SCAN's missed by 0.13, HISS's by 0.18 and r²SCAN's by 0.28. Differences within a host missed by 0.14 eV, which is 90% of their mean size, though those over 0.2 eV had the right sign in 93% of pairs. The only three in oxides (Ga₂O₃ and ZnO) were all about 0.4 eV too shallow (34 to 71% of their depth). HSE06's gaps of GaN and AlN are 8% too narrow, and the other hybrids' 5 to 16% too wide. Oxides' gaps may be further off.", "relaxation_energies": "Missed. 20 were too large by 0.17 eV on average (53% of the measured mean), as an offset and not a factor, and the other hybrids' were larger still. In GaN about 0.07 eV of that comes from how the measured ones are defined. Changes within a host were good to 28%, and those over 0.1 eV had the right sign in 96% of pairs. Ten phonon energies were 37% too low, largely as they leave out the ions beyond the cell.", "light": "Missed. All 16 energies were too low, by 0.45 eV on average (17%; DD-r²SCAN's missed by 12% and HISS's by 11%) and by up to 1.3 in ZnO, though changes over 0.2 eV within a host all had the right sign. Ten widths in GaN were within 11% on average, but their order was unreliable.", "cross_sections": "Missed badly. 30 of 44 got a value. The 16 that release under three times their relaxation energy were off by a median factor of 10, and by up to 10⁵. The other 14 were off by a median factor of about 6,000, and by up to 10¹⁰ or more, nearly all too low, as were all 7 at attractive centres.", "barriers": "Missed. The cross-sections' own had a value for only 11, which missed by 0.02 eV on average, or as much as their size. Of the 16 classical barriers on the curves, 8 were under 0.1 eV, and the rest were 0.12 to 2.3 eV. So a high barrier or a small cross-section here doesn't show that the real capture is slow."}, "known_error": "A random sample, of 69 levels of 25 defects, was repeated in HSE06 in a cell about twice as large, at one k-point. In gaps over 2 eV the levels moved by 0.3% of the gap on average, the relaxation energies by 1.5% of their mean and the barriers by 5% of theirs. In narrower gaps those were 1.3%, 7% and 27%, the last mostly in a few cases. Cross-sections typically moved under twofold, but at worst by over 10⁵ (in Ge). By the later, fuller set of those repeats, about one in nine distances between the minima, and one in seven Huang–Rhys factors, moved by 10% or more. Searching 26 crossings in all coordinates changed their barriers by about 20% of their mean, and lowered 5 by over 0.1 eV. In a small cell, VASP's HSE06 repeated 172 sums of the two relaxation energies to 0.3% of their mean in the wider gaps, and to 0.5% in the narrower. In one more it ended in another electronic state, and was 55% higher. A barrier that rests on an extended curve is rough. Searching 47 defects again, with three times the random moves, found a state that was over 0.1 eV lower at 5 of their 154 stable charges (3%), all in oxides.", "definitions": "Q is the mass-weighted distance along the straight line from the higher charge's minimum (x = 0) to the lower's (x = 1). A charge's relaxation energy is its energy at the other's structure above its own minimum. Its phonon energy is from the cell's curvature along Q about that minimum, and its Huang–Rhys factor counts the phonons in its relaxation. A barrier on the curves is the least classical energy at which the two states meet, with the carrier at its band's edge. Tunnelling or a crossing off the line can make a real activation energy far lower, and a repulsive centre's field adds to it. Marcus's is (released − λ)²/4λ, for the mean relaxation energy λ, where the two are within twofold. A capture is inverted if it releases more than the final charge's relaxation energy. Light's energies are vertical ones, between the level and that band's edge. They're given where they lie in the gap and both charges keep the carrier on the defect, and don't show that it glows. A width is at half height, for a Gaussian. It takes one vibration along the line for all those in the cell, and so is narrower than they would give wherever soft and stiff ones both take part. A cross-section is for direct capture by many phonons alone, into one final structure, and is the coefficient over √(3kT/m), with the density-of-states mass. It leaves out capture through excited or hydrogen-like states, other vibrations, Auger capture and light, so a real one can be far larger. The carrier is taken to be in its band, though many oxides trap holes by themselves. A host's atom between the sites, with an empty site beside it, has sometimes just swung aside by about 1 Å, with its bonds whole. A small v is a vacancy.", "notes_with_values_in_HSE06_unless_they_name_another_method": ["Some of these results are doubtful; see the notes after them."], "band_gap_eV": {"HSE06": 8.11, "DD-r²SCAN": 10.15, "HISS": 9.45, "r²SCAN": 7.15}, "level_above_valence_band_eV": {"HSE06": 2.36, "DD-r²SCAN": 3.33, "HISS": 2.99, "r²SCAN": 1.38}, "distance_between_the_minima_u½Å": {"HSE06": 7.62, "DD-r²SCAN": 7.79, "HISS": 7.75, "r²SCAN": 7.44}, "longest_move_of_an_atom_Å": {"HSE06": 0.8, "DD-r²SCAN": 0.8, "HISS": 0.8, "r²SCAN": 0.78}, "part_of_each_relaxation_energy_from_ions_beyond_the_cell_eV": 0.39, "states": [{"charge": 2, "net_spin_μB": 0, "structure_in_HSE06": "One Se lies 0.72 Å from a 4-fold site of O, with 1 O at 1.85 Å and 4 Al at 2.28 to 2.83 Å. One Al lies between the sites, with 4 O at 1.72 to 2.03 Å and 1 Se at 2.28 Å. A 6-fold site of Al is empty, 1.35 Å from the Se and 1.06 Å from the Al. Those two atoms are 2.28 Å apart.", "relaxation_energy_eV": {"HSE06": 2.19, "DD-r²SCAN": 2.55, "HISS": 2.58, "r²SCAN": 1.71}, "phonon_energy_meV": {"HSE06": 37, "DD-r²SCAN": 38, "HISS": 39, "r²SCAN": 34}, "Huang_Rhys_factor": {"HSE06": 53.0, "DD-r²SCAN": 60.0, "HISS": 60.0, "r²SCAN": 43.0}}, {"charge": 1, "net_spin_μB": 1, "structure_in_HSE06": "One Se lies on a 4-fold site of O, with 4 Al at 2.18 to 2.33 Å and 8 O at 2.68 to 2.78 Å. Only an atom's twelve nearest neighbours are counted, and others may be as near as the last.", "relaxation_energy_eV": {"HSE06": 2.7, "DD-r²SCAN": 2.87, "HISS": 2.92, "r²SCAN": 2.65}, "phonon_energy_meV": {"HSE06": 26, "DD-r²SCAN": 27, "HISS": 27, "r²SCAN": 26}, "Huang_Rhys_factor": {"HSE06": 91.0, "DD-r²SCAN": 96.0, "HISS": 97.0, "r²SCAN": 89.0}}], "electron_capture": {"reaction": "Se_O(+2) + e⁻ → Se_O(+1)", "centre": "attractive", "energy_released_eV": {"HSE06": 5.76, "DD-r²SCAN": 6.82, "HISS": 6.45, "r²SCAN": 5.77}, "barrier_on_the_curves_eV": {"DD-r²SCAN": "over 2.5", "HISS": "over 2.5"}, "Marcus's_barrier_eV": {"HSE06": 1.12, "DD-r²SCAN": 1.56, "HISS": 1.25, "r²SCAN": 1.48}, "emitted_light_eV": {"HSE06": 3.06, "DD-r²SCAN": 3.95, "HISS": 3.54, "r²SCAN": 3.13}, "its_width_at_0_K_eV": {"HSE06": 0.68, "DD-r²SCAN": 0.7, "HISS": 0.7, "r²SCAN": 0.68}, "absorbed_light_that_frees_the_carrier_eV": {"HSE06": 7.95, "DD-r²SCAN": 9.37, "HISS": 9.03}, "doubts_on_the_cross_section": "An attractive centre often captures much faster through its hydrogen-like states.", "direct_multiphonon_cross_section_at_300_K_cm²": {"HSE06": "under 1e-24", "DD-r²SCAN": "under 1e-24", "HISS": "under 1e-24", "r²SCAN": "under 1e-24"}, "in_HSE06": {"coupling_eV_per_u½Å": 0.015, "coupling_taken_at": "Se_O(+1)", "Sommerfeld_factor_at_300_K": 20.0}}, "hole_capture": {"reaction": "Se_O(+1) + h⁺ → Se_O(+2)", "centre": "repulsive", "energy_released_eV": {"HSE06": 2.36, "DD-r²SCAN": 3.33, "HISS": 2.99, "r²SCAN": 1.38}, "barrier_on_the_curves_eV": {"HSE06": 0.01, "DD-r²SCAN": "not found, as the level stops moving", "HISS": 0.09, "r²SCAN": 0.06}, "Marcus's_barrier_eV": {"HSE06": 0.0, "DD-r²SCAN": 0.04, "HISS": 0.01, "r²SCAN": 0.07}, "emitted_light_eV": {"HSE06": 0.16, "DD-r²SCAN": 0.77, "HISS": 0.42}, "absorbed_light_that_frees_the_carrier_eV": {"HSE06": 5.05, "DD-r²SCAN": 6.2, "HISS": 5.91, "r²SCAN": 4.02}, "direct_multiphonon_cross_section_at_300_K_cm²": {"HSE06": 7.1e-18, "HISS": 1.8e-18, "r²SCAN": 3.7e-18}, "its_range_among_the_hybrids_in_decades": 0.6, "in_HSE06": {"coupling_eV_per_u½Å": 0.0064, "coupling_taken_at": "Se_O(+2)", "Sommerfeld_factor_at_300_K": 0.0013, "coefficient_at_300_K_cm³_per_s": 5.7e-11, "cross_section_cm²": {"150 K": 1e-18, "450 K": 1.6e-17}, "its_activation_energy_near_300_K_eV": 0.06}}, "agreement_between_methods": {"the_level_lies": {"in the gap's lower half": "HSE06, DD-r²SCAN, HISS and r²SCAN"}, "the_lower_barrier_on_the_curves_is": {"the hole's": "HSE06, HISS and r²SCAN"}, "the_electron's_capture_is": {"inverted": "HSE06, DD-r²SCAN, HISS and r²SCAN"}, "the_hole's_capture_is": {"inverted": "HSE06, DD-r²SCAN and HISS", "not inverted": "r²SCAN"}, "range_of_λ_among_the_hybrids_as_percent_of_its_mean": 11}, "atoms_in_HSE06": {"orbital_that_takes_the_carrier": "By Löwdin's projections at x = 0.43 and one k-point, which can make like atoms differ, it has 50% on Se1 (mostly p) and 22% on O4 (mostly p), and 1% on the half of the atoms that is furthest from the defect.", "bonds_and_near_distances_that_change_most_Å_from_+2_to_+1": ["O6–Al1 3.022 → 2.113", "O5–Al1 2.035 → 2.909", "O4–Se1 1.845 → 2.681", "O4–Al1 2.696 → 2.007", "Al5–Se1 2.834 → 2.327", "O4–Al4 2.263 → 1.996"], "columns": "atom | place at x = 0, in Å from the defect's middle | move to x = 1, in Å | moments at x = 0 and 1, in μB | Bader charges likewise", "nearest_atoms": ["Se1 | 0.47 1.09 -0.11 | 0.28 0.13 -0.49 | 0.00 0.55 | -0.37 -0.96", "Al1 | -0.53 -0.95 -0.12 | 0.34 0.49 0.53 | 0.00 0.01 | 2.54 2.56", "O1 | -1.90 -0.07 -0.68 | 0.19 -0.02 0.13 | 0.00 0.01 | -1.74 -1.72", "O2 | 0.86 -1.82 -0.61 | -0.10 0.12 0.06 | 0.00 0.01 | -1.73 -1.72", "O3 | -0.65 -1.47 1.56 | -0.06 -0.09 0.10 | 0.00 0.00 | -1.72 -1.73", "O4 | -0.59 1.29 1.38 | -0.14 -0.25 0.24 | 0.00 0.04 | -1.39 -1.70", "O5 | -1.39 -2.74 -0.58 | -0.02 -0.17 -0.01 | 0.00 0.00 | -1.73 -1.72", "O6 | 1.67 -0.17 1.80 | -0.16 -0.05 -0.15 | 0.00 0.01 | -1.69 -1.71", "Al2 | 2.55 1.15 0.91 | 0.02 -0.04 -0.07 | 0.00 0.03 | 2.57 2.56", "Al3 | -0.12 2.79 -1.58 | -0.08 0.12 -0.02 | 0.00 0.01 | 2.56 2.56", "Al4 | 0.19 -0.20 2.89 | -0.12 0.03 0.08 | 0.00 0.00 | 2.59 2.59", "O7 | 1.75 2.73 1.60 | -0.05 -0.09 -0.09 | 0.00 0.08 | -1.71 -1.68", "Al5 | 2.58 1.27 -2.00 | 0.00 0.06 -0.04 | 0.00 0.03 | 2.57 2.56", "O8 | -0.73 1.38 -2.79 | 0.00 0.02 -0.02 | 0.00 0.04 | -1.72 -1.70", "O9 | 1.65 -0.18 -2.63 | 0.05 -0.02 -0.09 | 0.00 0.07 | -1.70 -1.69"]}, "curves_in_HSE06": {"columns": "x | Q in u½Å | the cell's energy in eV above its own minimum, of Se_O(+2) | of Se_O(+1). Brackets mark a point that the curve leaves out, as one charge's electrons are changing their state there or before it, and a dash one that wasn't obtained.", "points": ["-0.41 | -3.14 | 2.649 | 7.406", "-0.32 | -2.46 | 1.442 | 5.744", "-0.23 | -1.74 | 0.633 | 4.389", "-0.15 | -1.13 | 0.238 | 3.497", "0.00 | 0.00 | 0.000 | 2.304", "0.14 | 1.09 | 0.145 | 1.548", "0.29 | 2.18 | 0.467 | 1.044", "0.43 | 3.26 | 0.836 | 0.695", "0.57 | 4.35 | 1.173 | 0.436", "0.71 | 5.44 | 1.439 | 0.231", "0.86 | 6.53 | 1.635 | 0.073", "1.00 | 7.62 | 1.797 | 0.000", "1.21 | 9.23 | 2.210 | 0.284", "1.30 | 9.88 | 2.553 | 0.626", "1.42 | 10.81 | 3.340 | 1.435", "1.53 | 11.69 | 4.511 | 2.641"]}, "host_crystal": {"primitive_cell_Å": ["-4.7596 0.0000 0.0000", "2.3798 -4.1219 0.0000", "-2.3798 1.3740 4.3321"], "supercell_matrix": [[-2, -3, -1], [0, 2, -1], [3, 0, -1]], "nearest_image_Å": 12.7, "means_over_directions_in_r²SCAN": {"optical_permittivity": 3.1, "static_permittivity": 10.1, "mean_longitudinal_optical_phonon_meV": 108}, "masses_of_one_band_and_valley_in_HSE06": {"electron": {"density_of_states": 0.38, "harmonic_mean": 0.38}, "hole": {"density_of_states": 2.1, "harmonic_mean": 0.9}}}, "notes_on_the_results": {"notes_with_values_in_HSE06_unless_they_name_another_method": ["Se_O(+2) is never the lowest charge (a negative U), by at least 0.07 eV: +4 and 0 are equal at 2.39 eV from the valence band's edge.", "At the other charge's structure Se_O(+2) has a lower electronic state than the one whose values are given: by 0.08 eV in HSE06 (net spin 0 μB), 0.18 eV in DD-r²SCAN (net spin 0 μB), 0.12 eV in HISS (net spin 0 μB) and 0.08 eV in r²SCAN (net spin 0 μB).", "Se_O(+1) is never the lowest charge (a negative U), by at least 0.04 eV: +4 and 0 are equal at 2.39 eV from the valence band's edge.", "In HSE06, DD-r²SCAN, HISS and r²SCAN an atom moves by over 0.6 Å, so one straight vibration describes the change only roughly.", "In DD-r²SCAN the level stops moving along the line before it reaches the valence band. An excited state, which an extended curve may follow, or other motions could still take it there, so this doesn't show that holes are captured slowly."]}, "run_times": ["HSE06 relaxation and search for lower electronic states in our DFT code, 3 runs (190 atoms): 19 to 28 s each on one H100.", "HSE06 in our DFT code: both charges' relaxations, the points of both curves, and the searches for lower electronic states (190 atoms): 203 s on one H100.", "HSE06 relaxation of the perfect supercell, and band edges in the primitive cell, in our DFT code (190 atoms): 22 s on one H200.", "HSE06 electron–phonon couplings with the band edges in our DFT code (190 atoms): 110 s on one H100.", "DD-r²SCAN in our DFT code: both charges' relaxations, the points of both curves, and the searches for lower electronic states (190 atoms): 280 s on one H100.", "DD-r²SCAN relaxation of the perfect supercell, and band edges in the primitive cell, in our DFT code (190 atoms): 14 s on one H200.", "HISS in our DFT code: both charges' relaxations, the points of both curves, and the searches for lower electronic states (190 atoms): 289 s on one H100.", "HISS relaxation of the perfect supercell, and band edges in the primitive cell, in our DFT code (190 atoms): 28 s on one H200.", "r²SCAN in our DFT code: both charges' relaxations, the points of both curves, and the searches for lower electronic states (190 atoms): 792 s on 32 vCPUs (Intel Xeon).", "r²SCAN relaxation of the perfect supercell, and band edges in the primitive cell, in our DFT code (190 atoms): 12 s on 32 vCPUs (AMD EPYC)."]}